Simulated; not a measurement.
{"formula": "MnCuAs", "space_group": "P4/nmm", "property": "shifts of the vibrations at Γ with pressure", "method": {"name": "harmonic modes at Γ, from force constants by displacements in r²SCAN, in cells with 2% less and more volume, with the shape and atoms relaxed, in the same magnetic order", "program": "The DFT code, with our own scripts for the modes and their slopes", "known_error": "In our only test on a metal, Sb, the slope was nearly twice the measured one, while in 14 insulators without moments, half of 62 measured slopes, all under 10 cm⁻¹ per GPa, were met within 0.4."}, "notes": ["A Grüneisen parameter is −d ln ν/d ln V, and a slope is that times the frequency over the bulk modulus, both at zero pressure and 0 K.", "In our tests, two codes' Grüneisen parameters differed by up to 0.15 for lines above 170 cm⁻¹, and mostly by up to 0.4 for those from 90 to 150, and none under 90 was compared. For a line near 90 cm⁻¹ that pressure softens fast, they were −5.9 and −4.4.", "In our tests on 20 non-magnetic metals in r²SCAN, 1.5 times the k-points along each axis changed the highest line's Grüneisen parameter by 3% or less in 18, and by 10 and 14% in the other two.", "The k-points can move a metal's low modes far: in our tests a denser mesh raised one by half in one metal, and made a large imaginary one real in another.", "The remaining notes are on the crystal's structure and ground state.", "r²SCAN can give a metal moments that are too large, or that the real one lacks, and can choose the wrong order.", "r²SCAN's large moments on Mn made several metals' volumes over 5% too large in our tests."], "caution": "Some of these results are doubtful; see the notes after them.", "structure": {"origin_choice": 2, "cell": {"a": 3.804, "c": 6.266}, "sites": [["Mn", "2c", 0.25, 0.25, 0.3395], ["Cu", "2a", 0.75, 0.25, 0], ["As", "2c", 0.25, 0.25, 0.7376]], "relaxed_in": "r²SCAN", "starting_structure": "a calculated one from the Materials Project"}, "values": {"highest_mode_slope_cm-1_per_GPa": 4.0, "highest_mode_gruneisen_parameter": 1.43, "least_gruneisen_parameter_of_modes_from_50_cm-1": 1.43, "modes": [{"frequency_cm-1": 71, "symmetry": "Eg", "allowed_in": "Raman", "gruneisen_parameter": 1.9, "slope_cm-1_per_GPa": 1.6, "kinetic_energy_and_motion": "As 44%, Mn 44%"}, {"frequency_cm-1": 104, "symmetry": "Eu", "allowed_in": "infrared", "gruneisen_parameter": 2.0, "slope_cm-1_per_GPa": 2.5, "kinetic_energy_and_motion": "Cu 60%, Mn 36%"}, {"frequency_cm-1": 121, "symmetry": "B1g", "allowed_in": "Raman", "gruneisen_parameter": 1.5, "slope_cm-1_per_GPa": 2.2, "kinetic_energy_and_motion": "Cu 100%; stretches Cu–As"}, {"frequency_cm-1": 128, "symmetry": "Eg", "allowed_in": "Raman", "gruneisen_parameter": 3.8, "slope_cm-1_per_GPa": 5.9, "kinetic_energy_and_motion": "Cu 58%, Mn 37%"}, {"frequency_cm-1": 141, "symmetry": "A1g", "allowed_in": "Raman", "gruneisen_parameter": 1.6, "slope_cm-1_per_GPa": 2.8, "kinetic_energy_and_motion": "Mn 73%, As 27%"}, {"frequency_cm-1": 172, "symmetry": "Eu", "allowed_in": "infrared", "gruneisen_parameter": 2.65, "slope_cm-1_per_GPa": 5.5, "kinetic_energy_and_motion": "As 57%, Mn 36%; stretches Mn–As"}, {"frequency_cm-1": 174, "symmetry": "A2u", "allowed_in": "infrared", "gruneisen_parameter": 2.1, "slope_cm-1_per_GPa": 4.4, "kinetic_energy_and_motion": "Cu 65%, Mn 26%; stretches Cu–As"}, {"frequency_cm-1": 197, "symmetry": "Eg", "allowed_in": "Raman", "gruneisen_parameter": 2.23, "slope_cm-1_per_GPa": 5.3, "kinetic_energy_and_motion": "As 51%, Cu 31%, Mn 19%; stretches Mn–As and Cu–As"}, {"frequency_cm-1": 222, "symmetry": "A2u", "allowed_in": "infrared", "gruneisen_parameter": 1.94, "slope_cm-1_per_GPa": 5.2, "kinetic_energy_and_motion": "As 52%, Mn 46%; stretches Mn–As"}, {"frequency_cm-1": 230, "symmetry": "A1g", "allowed_in": "Raman", "gruneisen_parameter": 1.43, "slope_cm-1_per_GPa": 4.0, "kinetic_energy_and_motion": "As 73%, Mn 27%; stretches Mn–As and Cu–As"}], "bulk_modulus_GPa": 83, "percent_change_of_axes_for_1_percent_of_volume": {"a": 0.44, "c": 0.12}}, "ground_state": {"method": "r²SCAN", "program": "dft", "energy_above_hull_meV_per_atom": 54, "magnetic_order": "antiferromagnetic"}, "notes_on_the_results": {"notes": ["If it's really a metal, free electrons largely hide the infrared lines.", "A separate calculation of its harmonic spectrum, by frozen waves, found no imaginary mode at its own wavevectors."]}, "run_times": {"this_property": ["r²SCAN relaxation in a fixed cell, 7 runs (6 atoms, 968 k-points, spin-polarised): from 12 s (1 step) to 24 s (4 steps) on 16 vCPUs (AMD EPYC), summing to 2.2 min.", "r²SCAN finite-difference Γ-point phonons with their ground state, 3 runs (6 atoms, 968 k-points, spin-polarised): 5.0 to 13 min each on 16 vCPUs (Intel Xeon), summing to 27 min.", "Together these used 7.9 vCPU-hours."]}}